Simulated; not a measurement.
{"material": "amorphous B₀.₉Ga₀.₁O₁.₅ on GaN", "family": "amorphous insulators on GaN and silicon carbide", "design": {"channel": "GaN", "host": "B", "guest": "Ga", "share": 0.1, "nitrogen": 0}, "what": "one cell of amorphous B₀.₉Ga₀.₁O₁.₅", "formula": "Ga5B47O78", "method": "Quenched from the melt with the learned potential PET-MAD, which also gave the vibrations, and relaxed with its cell in r²SCAN (our DFT code). The gap with vibrations is from one snapshot, so its difference from the gap at rest is noisy. A gap is at Γ. It passes over one filled level for every 20 anions, and up to as many empty ones that are spread over fewer than ten atoms. The optical permittivity is from r²SCAN in VASP.", "check_against_measurements": {"summary": "Barriers for holes were compared with 18 photoemission values from three groups, mostly of simple oxides on GaN. A change of insulator within one group's values was 0.63 eV off, against 1.03 eV for predicting no change, but among the metal oxides alone it was hardly better than predicting no change. Barriers for electrons failed the same check (1.6 eV off, no better than no change), and oxynitrides, the interface's own dipole and the other properties are unchecked.", "properties": {"barrier for holes": {"bar": "missed, with an error in a change of 0.63 eV, where 0.5 was allowed and predicting no change gives 1.03", "least_change_taken_as_resolved": "0.65 eV"}}, "failed": {"barrier for electrons": "an error in a change of 1.63 eV, against a bar of 0.50 and 1.60 for predicting no change"}}, "known_limit": "Against 12 measured cases on GaN and SiC, ten of this method's conduction edges were within about 0.8 eV, as often high as low. MgO's was about 3 eV too low, and that of an oxide of Al and Ti 1.5 eV too high. So a change in the barrier for electrons between insulators was no better than predicting none.", "caveats": ["By our own rule, a cell is partly crystallised if its cations' strongest Bragg peak is over half a perfect crystal's. Glassy ones have 0.15 to 0.4 of it, and some lie between.", "The hybrid's gaps of these glasses can miss those of real films by about 2 eV either way. Silica's is 9.9 eV against a measured 8.9 (Afanas'ev and Stesmans, 2000), and MgO's barriers on GaN are 2.3 eV for holes and 0.1 for electrons, against a measured 1.2 and 2.8 (Supardan and colleagues, 2019)."], "quench_ps": 14.1, "partly_crystallised": false, "density_g_cm3": 1.975, "optical_permittivity_zz": 2.114, "gap_ev": {"r2scan": 5.823, "hse06": 7.069, "dielectric_dependent_pbe0": 10.262, "dielectric_dependent_pbe0_with_vibrations": 9.314}, "cations": {"B": {"anions_around": 3.0, "median_bond_angstrom": 1.367}, "Ga": {"anions_around": 4.4, "median_bond_angstrom": 1.835}}, "largest_force_left_ev_angstrom": 0.082, "structure_from_learned_potential": {"lattice_angstrom": [[12.356, 0.0, 0.0], [0.0, 12.356, 0.0], [0.0, 0.0, 12.356]], "sites_fractional": [["O", 0.6176, 0.9847, 0.5501], ["B", 0.4041, 0.3017, 0.3589], ["B", 0.181, 0.0031, 0.2257], ["O", 0.4575, 0.5117, 0.1184], ["O", 0.3083, 0.5491, 0.2336], ["O", 0.432, 0.4185, 0.9561], ["O", 0.985, 0.9842, 0.4516], ["O", 0.8229, 0.3194, 0.3966], ["B", 0.1241, 0.3128, 0.8891], ["O", 0.6854, 0.8205, 0.476], ["B", 0.8539, 0.4198, 0.6077], ["O", 0.0598, 0.2487, 0.9535], ["O", 0.5487, 0.9587, 0.723], ["B", 0.0701, 0.8694, 0.798], ["O", 0.5134, 0.7273, 0.5892], ["O", 0.129, 0.9699, 0.1311], ["O", 0.5217, 0.9284, 0.9082], ["O", 0.379, 0.1853, 0.821], ["B", 0.3905, 0.4549, 0.0481], ["O", 0.7704, 0.3524, 0.579], ["O", 0.5771, 0.5491, 0.6233], ["O", 0.9415, 0.982, 0.2659], ["Ga", 0.8032, 0.9223, 0.1026], ["O", 0.8139, 0.2912, 0.206], ["O", 0.1277, 0.9848, 0.3239], ["B", 0.9527, 0.5479, 0.4833], ["O", 0.0919, 0.4161, 0.8683], ["O", 0.5936, 0.7729, 0.3175], ["B", 0.9119, 0.7406, 0.5125], ["B", 0.396, 0.7237, 0.8338], ["B", 0.0797, 0.2105, 0.0576], ["B", 0.229, 0.9818, 0.8327], ["O", 0.8931, 0.8181, 0.4372], ["O", 0.8859, 0.6363, 0.4926], ["B", 0.6335, 0.7431, 0.4168], ["O", 0.3973, 0.4095, 0.3936], ["B", 0.0225, 0.9838, 0.3485], ["B", 0.4157, 0.56, 0.2087], ["O", 0.5576, 0.2152, 0.946], ["B", 0.5117, 0.7275, 0.2584], ["O", 0.3492, 0.2759, 0.2701], ["O", 0.2963, 0.9512, 0.9143], ["B", 0.743, 0.432, 0.0038], ["B", 0.6568, 0.6018, 0.9489], ["B", 0.0471, 0.4608, 0.1365], ["O", 0.9573, 0.7759, 0.6088], ["O", 0.172, 0.902, 0.7785], ["Ga", 0.8616, 0.1403, 0.0452], ["O", 0.7976, 0.9758, 0.494], ["B", 0.0878, 0.8715, 0.106], ["O", 0.9964, 0.9406, 0.8463], ["O", 0.1092, 0.7786, 0.1596], ["O", 0.6556, 0.8958, 0.0414], ["B", 0.5521, 0.2566, 0.489], ["O", 0.6565, 0.2558, 0.4531], ["B", 0.2701, 0.1816, 0.8253], ["B", 0.87, 0.0652, 0.2558], ["B", 0.8721, 0.3677, 0.1494], ["B", 0.4304, 0.7925, 0.559], ["B", 0.1757, 0.7505, 0.2444], ["O", 0.4433, 0.9022, 0.5697], ["B", 0.0206, 0.4786, 0.9267], ["O", 0.277, 0.0502, 0.2266], ["O", 0.9664, 0.4056, 0.1902], ["O", 0.7962, 0.0552, 0.1703], ["O", 0.72, 0.5384, 0.0156], ["O", 0.4896, 0.3871, 0.7498], ["O", 0.2159, 0.2778, 0.8399], ["O", 0.0393, 0.7651, 0.7794], ["B", 0.8335, 0.2546, 0.3097], ["B", 0.4711, 0.3572, 0.6416], ["O", 0.1274, 0.6948, 0.3246], ["O", 0.3992, 0.6206, 0.8019], ["O", 0.4088, 0.1875, 0.0609], ["O", 0.2132, 0.0873, 0.8074], ["B", 0.3552, 0.8091, 0.1661], ["O", 0.7856, 0.778, 0.0944], ["O", 0.1749, 0.2204, 0.1061], ["O", 0.4552, 0.8029, 0.7806], ["O", 0.3912, 0.4113, 0.5886], ["O", 0.866, 0.4438, 0.7159], ["O", 0.6744, 0.3616, 0.9516], ["O", 0.0418, 0.5533, 0.4195], ["O", 0.3316, 0.7562, 0.9193], ["O", 0.9392, 0.529, 0.8722], ["B", 0.9679, 0.933, 0.9509], ["O", 0.2823, 0.4424, 0.0747], ["B", 0.5681, 0.6347, 0.5573], ["O", 0.2841, 0.7755, 0.245], ["B", 0.6662, 0.2524, 0.9589], ["B", 0.2426, 0.4885, 0.1673], ["O", 0.879, 0.9914, 0.9895], ["O", 0.0177, 0.862, 0.0192], ["B", 0.9235, 0.5261, 0.7621], ["O", 0.8663, 0.1496, 0.3244], ["O", 0.2036, 0.6194, 0.4862], ["O", 0.5335, 0.2793, 0.5966], ["O", 0.4815, 0.6234, 0.2711], ["O", 0.4635, 0.7937, 0.1818], ["Ga", 0.3035, 0.1816, 0.1681], ["B", 0.891, 0.9259, 0.4645], ["B", 0.6981, 0.9259, 0.5038], ["O", 0.1372, 0.4808, 0.196], ["B", 0.5726, 0.9606, 0.9974], ["O", 0.927, 0.4538, 0.5326], ["B", 0.3092, 0.6494, 0.4964], ["B", 0.5074, 0.8956, 0.8033], ["B", 0.9853, 0.7156, 0.6977], ["O", 0.6243, 0.569, 0.8531], ["O", 0.9598, 0.6088, 0.699], ["O", 0.3348, 0.7548, 0.5181], ["B", 0.3184, 0.855, 0.9666], ["B", 0.7498, 0.3095, 0.4797], ["O", 0.5499, 0.0523, 0.0522], ["O", 0.8363, 0.3926, 0.0489], ["B", 0.1264, 0.6232, 0.4083], ["O", 0.3871, 0.5725, 0.4897], ["B", 0.3901, 0.4615, 0.4889], ["O", 0.0361, 0.4974, 0.0338], ["Ga", 0.4455, 0.3052, 0.8706], ["O", 0.4722, 0.2339, 0.4161], ["B", 0.4995, 0.1472, 0.0232], ["B", 0.6896, 0.7832, 0.0394], ["O", 0.3211, 0.8619, 0.0762], ["O", 0.988, 0.1676, 0.1072], ["Ga", 0.5167, 0.544, 0.758], ["B", 0.5351, 0.946, 0.6134], ["O", 0.622, 0.6416, 0.4593], ["O", 0.7442, 0.1787, 0.9731], ["O", 0.6349, 0.7085, 0.9848]]}, "structure_after_r2scan": {"lattice_angstrom": [[12.002, -0.529, -0.316], [-0.529, 11.993, 0.378], [-0.316, 0.378, 12.335]], "sites_fractional": [["O", 0.6453, 0.0158, 0.6084], ["B", 0.3902, 0.3437, 0.3294], ["B", 0.1961, 0.0198, 0.2471], ["O", 0.4917, 0.5246, 0.0636], ["O", 0.3532, 0.6023, 0.1592], ["O", 0.4397, 0.3877, 0.9424], ["O", 0.9865, 0.9696, 0.4554], ["O", 0.7744, 0.2292, 0.4215], ["B", 0.1056, 0.2699, 0.8546], ["O", 0.6374, 0.9068, 0.4534], ["B", 0.8012, 0.3859, 0.6002], ["O", 0.0511, 0.1993, 0.9343], ["O", 0.5466, 0.9765, 0.7647], ["B", 0.0366, 0.8345, 0.8081], ["O", 0.5214, 0.7642, 0.6101], ["O", 0.1546, 0.9791, 0.1488], ["O", 0.5256, 0.8903, 0.9401], ["O", 0.37, 0.1628, 0.8182], ["B", 0.4084, 0.4597, 0.0082], ["O", 0.7133, 0.3098, 0.5763], ["O", 0.5973, 0.5896, 0.6345], ["O", 0.9476, 0.9874, 0.2651], ["Ga", 0.8359, 0.9271, 0.1331], ["O", 0.8552, 0.3532, 0.2837], ["O", 0.1377, 0.9871, 0.3405], ["B", 0.9182, 0.5391, 0.4937], ["O", 0.0637, 0.3703, 0.8281], ["O", 0.6223, 0.7993, 0.3012], ["B", 0.8765, 0.7339, 0.4907], ["B", 0.3937, 0.7099, 0.8513], ["B", 0.1004, 0.2034, 0.0439], ["B", 0.216, 0.9393, 0.8527], ["O", 0.8427, 0.8253, 0.4296], ["O", 0.8621, 0.6298, 0.456], ["B", 0.6351, 0.8039, 0.4114], ["O", 0.4065, 0.4543, 0.3605], ["B", 0.0284, 0.9785, 0.3559], ["B", 0.4638, 0.5954, 0.1366], ["O", 0.5747, 0.1999, 0.9282], ["B", 0.5321, 0.7525, 0.2434], ["O", 0.3695, 0.3263, 0.2243], ["O", 0.2911, 0.9133, 0.9345], ["B", 0.7643, 0.4174, 0.0196], ["B", 0.6896, 0.5938, 0.9563], ["B", 0.067, 0.4811, 0.101], ["O", 0.9269, 0.7614, 0.5905], ["O", 0.1488, 0.8535, 0.8073], ["Ga", 0.8951, 0.147, 0.0247], ["O", 0.8107, 0.9866, 0.5266], ["B", 0.1011, 0.8789, 0.1254], ["O", 0.9696, 0.9072, 0.8517], ["O", 0.0765, 0.7929, 0.1997], ["O", 0.6814, 0.8843, 0.0626], ["B", 0.4841, 0.2505, 0.4832], ["O", 0.584, 0.2292, 0.444], ["B", 0.2577, 0.1498, 0.8172], ["B", 0.892, 0.0858, 0.2492], ["B", 0.8951, 0.3906, 0.1848], ["B", 0.4386, 0.8293, 0.5716], ["B", 0.1375, 0.7397, 0.28], ["O", 0.4523, 0.9401, 0.5929], ["B", 0.0133, 0.4357, 0.8947], ["O", 0.2874, 0.0891, 0.2539], ["O", 0.9939, 0.4543, 0.1819], ["O", 0.8152, 0.0762, 0.1622], ["O", 0.7539, 0.5279, 0.0273], ["O", 0.486, 0.3922, 0.7332], ["O", 0.1967, 0.2431, 0.8066], ["O", 0.9873, 0.7356, 0.774], ["B", 0.8436, 0.2529, 0.34], ["B", 0.4581, 0.3686, 0.6252], ["O", 0.0788, 0.6821, 0.3603], ["O", 0.4139, 0.6094, 0.8198], ["O", 0.4383, 0.1698, 0.0628], ["O", 0.1999, 0.0461, 0.8175], ["B", 0.3261, 0.7745, 0.2022], ["O", 0.8228, 0.7775, 0.1152], ["O", 0.2094, 0.223, 0.0588], ["O", 0.4282, 0.8086, 0.7929], ["O", 0.4135, 0.4498, 0.5591], ["O", 0.8274, 0.4, 0.7087], ["O", 0.7038, 0.3545, 0.9448], ["O", 0.0323, 0.5447, 0.4999], ["O", 0.3371, 0.7194, 0.9455], ["O", 0.9276, 0.4946, 0.8531], ["B", 0.9814, 0.9239, 0.959], ["O", 0.2974, 0.4705, 0.0264], ["B", 0.5824, 0.6837, 0.5733], ["O", 0.2515, 0.7446, 0.2823], ["B", 0.691, 0.2415, 0.9398], ["B", 0.2704, 0.5379, 0.1032], ["O", 0.9113, 0.99, 0.0082], ["O", 0.0567, 0.8669, 0.021], ["B", 0.8807, 0.494, 0.7495], ["O", 0.9079, 0.1673, 0.3175], ["O", 0.2144, 0.6269, 0.4986], ["O", 0.4775, 0.2662, 0.5928], ["O", 0.5467, 0.6616, 0.1859], ["O", 0.4347, 0.8017, 0.2375], ["Ga", 0.3285, 0.1992, 0.1532], ["B", 0.8786, 0.9276, 0.4729], ["B", 0.6959, 0.9681, 0.529], ["O", 0.163, 0.544, 0.1315], ["B", 0.5937, 0.9418, 0.0147], ["O", 0.8589, 0.4395, 0.5182], ["B", 0.3195, 0.6784, 0.4872], ["B", 0.4975, 0.8937, 0.8311], ["B", 0.9344, 0.6953, 0.6845], ["O", 0.6494, 0.5596, 0.8607], ["O", 0.8853, 0.5888, 0.6824], ["O", 0.344, 0.7858, 0.5176], ["B", 0.3072, 0.8127, 0.9911], ["B", 0.6909, 0.2584, 0.4813], ["O", 0.5787, 0.041, 0.0542], ["O", 0.8326, 0.3604, 0.0929], ["B", 0.1103, 0.6197, 0.4517], ["O", 0.4004, 0.6168, 0.4542], ["B", 0.4058, 0.5024, 0.4571], ["O", 0.0494, 0.4434, 0.9999], ["Ga", 0.4567, 0.2857, 0.8517], ["O", 0.3958, 0.2607, 0.4119], ["B", 0.5235, 0.1329, 0.0197], ["B", 0.725, 0.7753, 0.0545], ["O", 0.2878, 0.8079, 0.0994], ["O", 0.0152, 0.1887, 0.1146], ["Ga", 0.5322, 0.552, 0.7634], ["B", 0.546, 0.9771, 0.6534], ["O", 0.6338, 0.7067, 0.4759], ["O", 0.7704, 0.1704, 0.9448], ["O", 0.6763, 0.7024, 0.9859]]}, "run_times": ["r²SCAN and HSE06 on the channel's crystal in our DFT code (4 atoms): 11 s on 16 vCPUs (Intel Xeon).", "melt, quench and vibrations of the glass with PET-MAD, 6 runs (130 atoms): 2,469 to 3,295 s each on 4 vCPUs (AMD EPYC).", "r²SCAN relaxation of the glass in our DFT code, 6 runs (130 atoms): 175 to 1,091 s each on 16 vCPUs (AMD EPYC, Intel Xeon).", "levels of the glass in our DFT code, once with HSE06 and twice with dielectric-dependent PBE0, 6 runs (130 atoms): 273 to 951 s each on 16 vCPUs (AMD EPYC, Intel Xeon).", "melt and quench of the insulator on the channel with PET-MAD, 10 runs (312 atoms): 1,441 to 2,166 s each on 16 vCPUs (AMD EPYC).", "r²SCAN relaxation of the stack in our DFT code, 10 runs (402 atoms): 450 to 1,571 s each on 16 vCPUs (AMD EPYC, Intel Xeon)."]}